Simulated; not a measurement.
{"formula": "KCaBe2(BO3)2F", "space_group": "P-31c", "property": "orbital make-up of the electronic states", "method": {"name": "r²SCAN, with Löwdin's projections of the states", "program": "our DFT code", "known_error": "In our tests on 61 crystals, our DFT code and VASP agreed within 0.05 eV on a centre and 1 point on a share nine times in ten, but another choice of orbitals often changes a share by 10 to 60% of itself, and typically moves a centre by 0.1 eV, or by 0.3 for an early metal's d and 0.7 for a metal's p."}, "notes": ["Our DFT code projects the states on free atoms' orbitals, made orthogonal by Löwdin's method, and our own script averages over energy, so counts and shares are approximate.", "A shell's centre is the mean energy of the middle 80% of its filled states, over all its element's atoms, and its marks are the means around their 10% and 90% points. Its count includes its share of the bonds, so a formally empty shell has one too.", "What a shell has below the lowest energy that is counted, as in the 2s bands of N, O and F, is left out, so its count can be short.", "Energies are from the valence-band top, and states are counted down to −12 eV, or −17 for K 3p. A shell may have gaps between its marks, so its centre is a mean and needn't be a level. Weight in a distant band can pull a mark far out, and the centre too.", "The shares of the highest filled and the lowest empty state are means over any states that are degenerate with them. Those within 0.3 eV can differ, since a flatter band nearby can outweigh that state.", "The empty d shell of Ca is projected on for the shares, and not for the counts.", "The d shell of Ca is wide enough to take in part of the neighbours' states, so its weight in the filled states can be too high.", "The remaining notes are on the crystal's structure and ground state.", "The gap in r²SCAN is typically 20 to 30% too narrow, by our tests."], "caution": "Some of these results are doubtful; see the notes after them.", "structure": {"cell": {"a": 4.709, "c": 14.563}, "sites": [["K", "2a", 0, 0, 0.25], ["Ca", "2b", 0, 0, 0], ["Be", "4f", "1/3", "2/3", 0.1332], ["B", "4f", "1/3", "2/3", 0.6055], ["O", "12i", 0.0223, 0.3984, 0.6044], ["F", "2c", "1/3", "2/3", 0.25]], "relaxed_in": "r²SCAN", "starting_structure": "a measured one from the Crystallography Open Database"}, "values": {"filled_shells": {"K 3p": {"electrons_per_atom": 5.9, "centre_eV": -10.96, "lower_mark_eV": -11.0, "upper_mark_eV": -10.9}, "B 2p": {"electrons_per_atom": 1.1, "centre_eV": -3.95, "lower_mark_eV": -5.2, "upper_mark_eV": -2.5}, "O 2p": {"electrons_per_atom": 5.0, "centre_eV": -2.28, "lower_mark_eV": -5.6, "upper_mark_eV": -0.3}, "F 2p": {"electrons_per_atom": 5.6, "centre_eV": -3.82, "lower_mark_eV": -5.8, "upper_mark_eV": -2.1}}, "shares_within_0.3_eV_of_the_valence_band_top_percent": {"O 2p": 94, "Ca 3d": 1, "F 2p": 1, "B 2p": 1, "the rest": 3}, "shares_within_0.3_eV_of_the_conduction_band_bottom_percent": {"Ca 3d": 8, "B 2p": 6, "O 2p": 3, "the rest": 83}, "shares_of_the_highest_filled_state_percent": {"O 2p": 96, "the rest": 3}, "shares_of_the_lowest_empty_state_percent": {"Ca 3d": 8, "B 2p": 5, "O 2p": 2, "the rest": 86}}, "ground_state": {"method": "r²SCAN", "program": "our DFT code", "energy_above_hull_meV_per_atom": 0, "magnetic_order": "none"}, "notes_on_the_results": {"notes": ["The highest energy at which K 3p holds most of the states is −10.89 eV, and the next band begins 4.15 eV above that.", "The rest of the states lies in shells that aren't named, such as most elements' outer s, or in no orbital, as between the atoms. At the conduction-band bottom it is so large that the named shells are a poor description. Most metals' empty p shells aren't projected on, so their neighbours' counts and shares take in part of that weight."]}, "run_times": {"this_property": ["Our DFT code, r²SCAN single point with density of states, 2 runs (26 atoms, 108 k-points, 784-point k-mesh for the density of states): 21 to 23 s each on 16 vCPUs (AMD EPYC).", "Of these, the runs added for the analysis of the shells (methods run: r²SCAN) used 6.1 vCPU-minutes.", "Of these, the runs added for the analysis of the band edges (methods run: r²SCAN) used 5.6 vCPU-minutes.", "A calculation may also rest on runs that weren't added for it."]}}